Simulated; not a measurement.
{"material": "Ti on InAs(001)", "family": "semiconductors under one contact", "design": {"semiconductor": "InAs", "face": "(001)", "contact": "Ti"}, "name": "Ti on InAs(001)", "semiconductor": "InAs", "semiconductor_face": "(001)", "contact": "Ti", "contact_structure": "hcp", "contact_space_group": "P6_3/mmc", "spin": "none, so any magnetic order is left out", "terminating_element": null, "segregated_element": null, "method": "Periodic cells of alternating semiconductor and contact, each with two interfaces and its own orientation of the contact, which takes the strain. The learned potential PET-MAD chose each cell's endings and arrangement. Our DFT code then relaxed all but the semiconductor's middle in r²SCAN (PAW, 480 eV). A barrier joins r²SCAN's Fermi level to the bulk's HSE06 band edges through the electrostatic potential in that middle, with spin–orbit coupling in the valence edge. It and the interface energy are means of the cell's two interfaces. The interface energy is against the bulk semiconductor and the strained contact, whose strain energy is the learned potential's, at the chemical potentials given, which are in the middle of any range that is left free, and against the pure element for any added atoms. That with no reservoir has each cell at the potentials that favour it least, of those that the two crystals allow. A relaxation has settled once its forces are under 0.12 eV/Å and the next step promises under 0.03 eV, or once they are under 0.35 eV/Å and two steps have gained under 0.03 eV.", "check_against_measurements": {"summary": "The calculated electron barriers were compared with 84 published values, for cleanly laid metals and a few silicides on 16 semiconductors, and their difference between two semiconductors under one contact was 0.42 eV off (root mean square), or 0.38 eV without two partly finished cases. Diamond, SiC, GaN and ZnO were then set aside, as their barriers had been 0.6 to 1.2 eV off in separate checks of changing the contact, and on the other eleven it was 0.30 eV off, against 0.58 eV for predicting none, with barriers that were 0.16 eV too low on average, and nearly 0.4 eV on ZnS, ZnTe and CdTe. The difference between two contacts on one III–V crystal was worse than predicting none, and so was that between two nitrides or other such compounds on Si or Ge. On Ge, counting a later comparison, six of the seven contacts that were calculated under 0.35 eV measure 0.49 to 0.60. The ordered alloys, InAs, GaSb, AlSb, AlP, BP, BAs, BeTe, CdSe, the polar faces of CdS, compound contacts on any of these but Si and Ge, hole barriers, interface energies and the effect of changing the face are unchecked.", "properties": {"electron barrier": {"bar": "missed, with an error in a change of 0.42 eV, against a bar of 0.40 and 1.50 for predicting no change, once two partly finished cases are counted", "least_change_taken_as_resolved": "0.45 eV"}}, "failed": {"a barrier's change between two contacts on one III–V crystal": "an error in a change of 0.22 eV, against a bar of 0.40 and 0.17 for predicting no change", "a barrier's change between two nitrides or other such compounds on Si or Ge": "an error in a change of 0.36 eV, against a bar of 0.40 and 0.26 for predicting no change"}}, "notes": ["arsenic's chemical potential is against its layers as r²SCAN relaxed them, which lie much further apart than in grey arsenic", "every interface is clean and at 0 K; the search lets the outer 3 to 4 Å of each crystal mix, which for a reactive metal can take up most or all of the contact, as that may be only 11 Å thick", "the search is short and can miss the lowest arrangement, and the barriers have no image lowering or band bending", "the k-mesh is shifted to leave out the zone's centre, so states at a band's very edge aren't sampled; a negative barrier means that the Fermi level lies in the band, and its size is rough", "VASP supplied the band edges' small steps from the k-mesh to the true extrema, and the spin–orbit shift"], "caution": "Some of these results are doubtful; see the notes after them.", "electron_barrier_eV": -0.42, "hole_barrier_eV": 0.67, "hse06_band_gap_eV": 0.25, "interface_energy_J_per_m2": -0.98, "interface_energy_with_no_reservoir_J_per_m2": -0.74, "values_are": "means over the cells", "cells_without_a_result": 0, "barrier_standard_error_eV": 0.11, "barrier_standard_error_is": "from the difference between a cell's two interfaces", "chemical_potentials_against_the_elements_eV": {"In": -0.39, "As": -0.39, "Ti": 0.0}, "cells": [{"contact_face": "(0001)", "contact_strains_percent": [4.1, 0.1], "area_angstrom2": 93.3, "formula": "As48In40Ti71", "electron_barrier_eV": -0.43, "hole_barrier_eV": 0.68, "interface_energy_J_per_m2": -1.07, "rough_electron_barriers_at_the_semiconductors_upper_and_lower_faces_from_the_field_in_its_middle_eV": [-0.36, -0.5], "k_mesh": [4, 2, 1], "largest_force_eV_per_angstrom": 0.063, "relaxation_settled": true, "thickest_mixed_layer_angstrom": 3.8, "contact_atoms": 71, "contact_atoms_over_3.6_angstrom_from_the_semiconductors": 24, "structure_from_the_learned_potential": {"lattice_angstrom": [[4.319, 4.319, 0.0], [-12.957, 8.638, 0.0], [5.235, -1.421, 38.446]], "species": ["Ti", "Ti", "Ti", "Ti", "Ti", "Ti", "Ti", "Ti", "Ti", "Ti", "Ti", "Ti", "As", "As", "As", "As", "Ti", "Ti", "Ti", "Ti", "Ti", "Ti", "Ti", "Ti", "As", "Ti", "Ti", "Ti", "As", "Ti", "In", "In", "In", "In", "As", "Ti", "In", "As", "As", "As", "As", "In", "In", "In", "In", "In", "As", "As", "As", "As", "As", "In", "In", "In", "In", "In", "As", "As", "As", "As", "As", "In", "In", "In", "In", "In", "As", "As", "As", "As", "As", "In", "In", "In", "In", "In", "As", "As", "As", "As", "As", "In", "In", "In", "In", "In", "As", "As", "As", "As", "As", "In", "In", "In", "In", "In", "As", "As", "As", "As", "As", "In", "In", "In", "Ti", "In", "In", "As", "Ti", "As", "Ti", "Ti", "Ti", "Ti", "Ti", "Ti", "Ti", "Ti", "As", "As", "As", "As", "As", "Ti", "Ti", "Ti", "Ti", "Ti", "Ti", "Ti", "Ti", "Ti", "Ti", "Ti", "Ti", "Ti", "Ti", "Ti", "Ti", "Ti", "Ti", "Ti", "Ti", "Ti", "Ti", "Ti", "Ti", "Ti", "Ti", "Ti", "Ti", "Ti", "Ti", "Ti", "Ti", "Ti", "Ti", "Ti", "Ti"], "cartesian_positions_angstrom": [[-6.423, 10.524, -16.967], [-2.254, 4.408, -16.781], [-7.916, 5.554, -16.658], [-2.97, 7.08, -16.696], [-11.641, 9.192, -16.335], [-1.448, 1.691, -16.238], [-9.177, 10.806, -16.686], [-5.964, 7.695, -16.554], [0.162, 6.157, -16.428], [1.231, 3.336, -16.331], [-9.093, 7.899, -15.96], [-5.06, 4.634, -16.38], [-7.481, 9.44, -14.861], [-0.703, 3.982, -14.825], [-2.609, 8.64, -14.576], [3.332, 3.888, -14.724], [-5.02, 9.404, -14.396], [-4.237, 6.398, -14.303], [-7.232, 11.888, -14.244], [-1.431, 6.379, -14.384], [-3.184, 3.515, -14.268], [-0.043, 1.725, -13.845], [-6.947, 6.919, -13.997], [-10.046, 10.016, -13.936], [-9.338, 7.328, -13.2], [1.282, 5.002, -13.637], [-5.739, 4.625, -12.39], [-6.84, 10.014, -12.207], [-0.153, 6.735, -12.223], [-8.968, 12.491, -11.959], [-5.082, 7.64, -11.948], [-2.816, 5.683, -11.932], [1.283, 2.404, -11.564], [-1.768, 2.276, -11.486], [-9.162, 10.0, -11.415], [-7.945, 7.183, -11.051], [-10.793, 7.875, -10.322], [2.171, 4.377, -9.971], [-6.685, 4.988, -10.081], [-6.362, 8.878, -9.916], [-2.184, 4.295, -9.84], [0.095, -0.019, -8.457], [-4.492, 4.398, -8.526], [-0.014, 4.408, -8.359], [-8.686, 8.546, -8.374], [-4.239, 8.625, -8.317], [0.008, 2.156, -6.938], [-8.624, 6.45, -6.805], [-8.639, 10.756, -6.931], [-0.027, 6.582, -6.913], [-4.313, 6.455, -6.884], [-6.478, 10.797, -5.344], [-2.16, 6.478, -5.344], [-6.478, 6.478, -5.344], [2.16, 2.16, -5.344], [-2.16, 2.16, -5.344], [-10.797, 8.638, -3.818], [-6.478, 4.319, -3.818], [-6.478, 8.638, -3.818], [2.16, 4.319, -3.818], [-2.16, 4.319, -3.818], [-4.319, 8.638, -2.29], [0.0, 4.319, -2.29], [-4.319, 4.319, -2.29], [-8.638, 8.638, -2.29], [0.0, 0.0, -2.29], [-8.638, 6.478, -0.764], [0.0, 6.478, -0.764], [-4.319, 6.478, -0.764], [-8.638, 10.797, -0.764], [0.0, 2.16, -0.764], [-2.16, 6.478, 0.764], [2.16, 2.16, 0.764], [-2.16, 2.16, 0.764], [-6.478, 6.478, 0.764], [-6.478, 10.797, 0.764], [-6.478, 4.319, 2.29], [2.16, 4.319, 2.29], [-2.16, 4.319, 2.29], [-6.478, 8.638, 2.29], [-10.797, 8.638, 2.29], [0.0, 4.319, 3.818], [-8.638, 8.638, 3.818], [0.0, 0.0, 3.818], [-4.319, 4.319, 3.818], [-4.319, 8.638, 3.818], [0.0, 6.478, 5.344], [-8.638, 10.797, 5.344], [0.0, 2.16, 5.344], [-4.319, 6.478, 5.344], [-8.638, 6.478, 5.344], [2.158, 2.102, 6.892], [-6.453, 6.536, 6.86], [-6.484, 10.845, 6.809], [-2.142, 2.207, 6.869], [-2.198, 6.521, 6.874], [-10.712, 8.556, 8.468], [-6.555, 8.708, 8.352], [-2.384, 8.702, 8.37], [2.231, 4.348, 8.445], [-1.886, 4.395, 8.555], [-8.535, 12.326, 9.96], [-4.503, 9.261, 9.944], [-8.527, 8.191, 10.011], [0.202, 4.336, 9.971], [-0.986, 7.84, 10.366], [-2.202, 2.242, 10.456], [0.627, 1.996, 10.858], [-2.349, 5.17, 11.129], [-4.45, 6.528, 10.796], [-10.132, 11.148, 12.108], [-9.329, 6.671, 12.3], [-0.063, 6.249, 12.481], [-6.068, 7.894, 12.261], [-12.604, 8.998, 12.859], [-0.199, 3.541, 12.739], [-4.8, 5.035, 12.81], [-3.233, 7.617, 12.838], [-7.147, 10.094, 13.218], [-7.164, 5.833, 13.306], [2.066, 4.526, 13.398], [-2.698, 3.72, 13.168], [-10.019, 9.016, 13.276], [-5.116, 9.392, 14.678], [-1.441, 2.429, 14.956], [1.448, 2.101, 14.824], [-8.748, 10.274, 15.24], [-7.824, 7.793, 14.768], [-5.014, 6.653, 14.922], [-4.338, 3.473, 15.152], [-2.15, 5.738, 14.574], [-10.73, 7.611, 15.128], [0.38, 4.852, 15.312], [3.556, 4.214, 15.47], [-2.55, 8.734, 15.412], [-4.13, 10.108, 17.2], [-5.265, 5.018, 17.488], [-6.262, 7.78, 17.221], [-3.436, 6.976, 17.268], [-0.72, 6.358, 17.387], [2.134, 5.638, 17.449], [-11.854, 9.084, 17.339], [-2.439, 4.171, 17.161], [0.103, 3.02, 17.342], [-10.044, 11.261, 17.477], [-7.049, 10.6, 17.431], [-9.115, 8.459, 17.402], [-2.85, 8.63, 19.323], [-4.137, 3.417, 19.494], [-4.981, 6.786, 19.718], [-2.408, 5.796, 19.606], [0.594, 4.866, 19.646], [3.709, 4.474, 19.503], [-10.672, 7.922, 19.772], [-1.427, 2.984, 19.614], [1.426, 2.09, 19.678], [-8.491, 10.188, 19.77], [-5.749, 9.379, 19.597], [-7.846, 7.161, 19.636]]}, "structure_relaxed_in_r2scan": {"lattice_angstrom": [[4.319, 4.319, 0.0], [-12.957, 8.638, 0.0], [5.193, -1.393, 38.408]], "species": ["Ti", "Ti", "Ti", "Ti", "Ti", "Ti", "Ti", "Ti", "Ti", "Ti", "Ti", "Ti", "As", "As", "As", "As", "Ti", "Ti", "Ti", "Ti", "Ti", "Ti", "Ti", "Ti", "As", "Ti", "Ti", "Ti", "As", "Ti", "In", "In", "In", "In", "As", "Ti", "In", "As", "As", "As", "As", "In", "In", "In", "In", "In", "As", "As", "As", "As", "As", "In", "In", "In", "In", "In", "As", "As", "As", "As", "As", "In", "In", "In", "In", "In", "As", "As", "As", "As", "As", "In", "In", "In", "In", "In", "As", "As", "As", "As", "As", "In", "In", "In", "In", "In", "As", "As", "As", "As", "As", "In", "In", "In", "In", "In", "As", "As", "As", "As", "As", "In", "In", "In", "Ti", "In", "In", "As", "Ti", "As", "Ti", "Ti", "Ti", "Ti", "Ti", "Ti", "Ti", "Ti", "As", "As", "As", "As", "As", "Ti", "Ti", "Ti", "Ti", "Ti", "Ti", "Ti", "Ti", "Ti", "Ti", "Ti", "Ti", "Ti", "Ti", "Ti", "Ti", "Ti", "Ti", "Ti", "Ti", "Ti", "Ti", "Ti", "Ti", "Ti", "Ti", "Ti", "Ti", "Ti", "Ti", "Ti", "Ti", "Ti", "Ti", "Ti", "Ti"], "cartesian_positions_angstrom": [[-6.476, 10.565, -16.946], [-2.306, 4.482, -16.761], [-7.906, 5.61, -16.689], [-2.976, 7.141, -16.798], [-11.632, 9.165, -16.322], [-1.517, 1.699, -16.204], [-9.171, 10.81, -16.668], [-6.019, 7.717, -16.623], [0.178, 6.12, -16.407], [1.239, 3.31, -16.308], [-9.098, 7.919, -15.975], [-5.083, 4.659, -16.362], [-7.511, 9.46, -14.838], [-0.732, 3.945, -14.812], [-2.668, 8.584, -14.626], [3.327, 3.885, -14.721], [-5.038, 9.383, -14.431], [-4.174, 6.373, -14.267], [-7.236, 11.91, -14.216], [-1.447, 6.356, -14.405], [-3.23, 3.544, -14.29], [-0.032, 1.717, -13.824], [-6.942, 6.875, -14.163], [-10.092, 10.042, -13.948], [-9.296, 7.342, -13.229], [1.287, 5.069, -13.74], [-5.72, 4.623, -12.506], [-6.797, 10.139, -12.107], [-0.156, 6.728, -12.238], [-8.947, 12.498, -11.946], [-5.22, 7.651, -12.027], [-2.849, 5.705, -11.925], [1.31, 2.431, -11.554], [-1.768, 2.219, -11.462], [-9.151, 9.973, -11.455], [-8.026, 7.124, -11.022], [-10.784, 7.986, -10.31], [2.208, 4.339, -9.893], [-6.66, 4.984, -10.124], [-6.392, 8.821, -9.915], [-2.2, 4.274, -9.851], [0.158, -0.018, -8.412], [-4.514, 4.405, -8.536], [-0.019, 4.414, -8.364], [-8.735, 8.538, -8.342], [-4.248, 8.617, -8.378], [0.003, 2.177, -6.907], [-8.626, 6.414, -6.797], [-8.637, 10.755, -6.891], [-0.028, 6.59, -6.903], [-4.307, 6.462, -6.88], [-6.478, 10.797, -5.344], [-2.16, 6.478, -5.344], [-6.478, 6.478, -5.344], [2.16, 2.16, -5.344], [-2.16, 2.16, -5.344], [-10.797, 8.638, -3.818], [-6.478, 4.319, -3.818], [-6.478, 8.638, -3.818], [2.16, 4.319, -3.818], [-2.16, 4.319, -3.818], [-4.319, 8.638, -2.29], [0.0, 4.319, -2.29], [-4.319, 4.319, -2.29], [-8.638, 8.638, -2.29], [0.0, 0.0, -2.29], [-8.638, 6.478, -0.764], [0.0, 6.478, -0.764], [-4.319, 6.478, -0.764], [-8.638, 10.797, -0.764], [0.0, 2.16, -0.764], [-2.16, 6.478, 0.764], [2.16, 2.16, 0.764], [-2.16, 2.16, 0.764], [-6.478, 6.478, 0.764], [-6.478, 10.797, 0.764], [-6.478, 4.319, 2.29], [2.16, 4.319, 2.29], [-2.16, 4.319, 2.29], [-6.478, 8.638, 2.29], [-10.797, 8.638, 2.29], [0.0, 4.319, 3.818], [-8.638, 8.638, 3.818], [0.0, 0.0, 3.818], [-4.319, 4.319, 3.818], [-4.319, 8.638, 3.818], [0.0, 6.478, 5.344], [-8.638, 10.797, 5.344], [0.0, 2.16, 5.344], [-4.319, 6.478, 5.344], [-8.638, 6.478, 5.344], [2.151, 2.132, 6.918], [-6.446, 6.533, 6.888], [-6.483, 10.822, 6.826], [-2.138, 2.245, 6.904], [-2.191, 6.511, 6.878], [-10.719, 8.568, 8.43], [-6.554, 8.704, 8.38], [-2.359, 8.677, 8.37], [2.255, 4.387, 8.449], [-1.937, 4.421, 8.57], [-8.501, 12.365, 9.984], [-4.46, 9.202, 9.974], [-8.571, 8.222, 10.022], [0.19, 4.419, 9.963], [-0.954, 7.707, 10.334], [-2.034, 2.212, 10.574], [0.838, 2.068, 10.852], [-2.34, 5.11, 11.219], [-4.46, 6.462, 10.768], [-9.882, 11.135, 12.217], [-9.354, 6.652, 12.26], [0.013, 6.204, 12.431], [-6.12, 7.779, 12.234], [-12.618, 9.164, 12.898], [-0.241, 3.562, 12.718], [-4.856, 4.955, 12.78], [-3.293, 7.571, 12.829], [-7.197, 10.04, 13.165], [-7.227, 5.76, 13.333], [2.092, 4.489, 13.4], [-2.745, 3.698, 13.3], [-10.022, 8.94, 13.293], [-5.184, 9.276, 14.61], [-1.297, 2.391, 14.934], [1.52, 2.106, 14.841], [-8.746, 10.264, 15.268], [-7.859, 7.733, 14.786], [-5.054, 6.577, 14.882], [-4.421, 3.454, 15.226], [-2.071, 5.743, 14.559], [-10.673, 7.547, 15.163], [0.49, 4.94, 15.311], [3.534, 4.207, 15.511], [-2.629, 8.634, 15.419], [-4.163, 10.132, 17.199], [-5.389, 5.032, 17.455], [-6.246, 7.831, 17.186], [-3.504, 6.896, 17.24], [-0.788, 6.287, 17.391], [2.133, 5.705, 17.468], [-11.862, 9.126, 17.309], [-2.474, 4.134, 17.146], [0.138, 3.068, 17.286], [-10.051, 11.285, 17.492], [-7.102, 10.604, 17.439], [-9.1, 8.483, 17.45], [-2.918, 8.564, 19.317], [-4.121, 3.436, 19.44], [-5.065, 6.726, 19.654], [-2.449, 5.775, 19.533], [0.57, 4.845, 19.599], [3.746, 4.482, 19.5], [-10.68, 7.916, 19.741], [-1.435, 3.06, 19.55], [1.376, 2.083, 19.67], [-8.511, 10.218, 19.793], [-5.82, 9.347, 19.55], [-7.875, 7.126, 19.612]]}}, {"contact_face": "(0001)", "contact_strains_percent": [2.0, -1.9], "area_angstrom2": 111.9, "formula": "As56In48Ti83", "electron_barrier_eV": -0.43, "hole_barrier_eV": 0.68, "interface_energy_J_per_m2": -0.93, "rough_electron_barriers_at_the_semiconductors_upper_and_lower_faces_from_the_field_in_its_middle_eV": [-0.72, -0.14], "k_mesh": [4, 2, 1], "largest_force_eV_per_angstrom": 0.048, "relaxation_settled": true, "thickest_mixed_layer_angstrom": 2.9, "contact_atoms": 83, "contact_atoms_over_3.6_angstrom_from_the_semiconductors": 30, "structure_from_the_learned_potential": {"lattice_angstrom": [[-8.638, 0.0, 0.0], [-4.319, -12.957, 0.0], [1.828, 4.326, 37.556]], "species": ["Ti", "Ti", "Ti", "Ti", "Ti", "Ti", "Ti", "Ti", "Ti", "Ti", "Ti", "Ti", "Ti", "Ti", "Ti", "As", "As", "As", "As", "As", "As", "As", "Ti", "Ti", "Ti", "Ti", "Ti", "Ti", "Ti", "Ti", "Ti", "Ti", "As", "Ti", "In", "As", "As", "In", "As", "In", "In", "In", "In", "As", "In", "In", "In", "In", "In", "In", "As", "As", "As", "As", "As", "As", "In", "In", "In", "In", "In", "In", "As", "As", "As", "As", "As", "As", "In", "In", "In", "In", "In", "In", "As", "As", "As", "As", "As", "As", "In", "In", "In", "In", "In", "In", "As", "As", "As", "As", "As", "As", "In", "In", "In", "In", "In", "In", "As", "As", "As", "As", "As", "As", "In", "In", "In", "In", "In", "In", "As", "As", "As", "As", "As", "As", "In", "In", "In", "In", "In", "Ti", "Ti", "In", "As", "As", "Ti", "Ti", "Ti", "Ti", "Ti", "Ti", "Ti", "Ti", "Ti", "Ti", "As", "As", "As", "As", "As", "As", "Ti", "Ti", "Ti", "Ti", "Ti", "Ti", "Ti", "Ti", "Ti", "Ti", "Ti", "Ti", "Ti", "Ti", "Ti", "Ti", "Ti", "Ti", "Ti", "Ti", "Ti", "Ti", "Ti", "Ti", "Ti", "Ti", "Ti", "Ti", "Ti", "Ti", "Ti", "Ti", "Ti", "Ti", "Ti", "Ti", "Ti", "Ti", "Ti", "Ti", "Ti", "Ti", "Ti", "Ti", "Ti"], "cartesian_positions_angstrom": [[-7.07, -8.664, -15.744], [-3.866, -3.43, -15.778], [-9.765, -9.165, -15.658], [-11.291, -11.602, -15.733], [-8.118, -1.212, -16.15], [-6.67, -3.643, -15.914], [-5.476, -1.132, -16.022], [-3.842, -8.767, -15.854], [-8.171, -6.238, -15.774], [-2.265, -6.518, -15.59], [-2.036, -1.117, -15.527], [-1.039, -3.843, -15.363], [-8.28, -11.747, -15.335], [-5.589, -11.053, -15.445], [-5.294, -6.154, -15.091], [-9.971, -10.801, -13.621], [-5.349, -8.695, -13.852], [-3.278, -4.968, -13.785], [-9.124, -7.677, -13.733], [-4.014, -1.298, -13.978], [-0.066, 0.127, -14.091], [-7.41, -4.725, -13.799], [-7.523, -9.929, -13.121], [-6.295, -0.283, -13.435], [-5.342, -3.347, -13.143], [-8.38, -2.331, -13.427], [-2.361, -2.774, -12.689], [-9.614, -5.34, -12.718], [-3.267, -7.503, -12.885], [-6.826, -6.962, -12.674], [-3.898, -10.595, -12.909], [-6.61, -12.666, -12.944], [-6.789, -1.801, -11.494], [-3.736, -4.874, -11.281], [-9.435, -11.128, -10.866], [-4.943, -6.979, -10.883], [-10.213, -3.962, -10.428], [-9.665, -7.313, -10.67], [-2.983, -9.286, -10.868], [-6.955, -8.89, -10.45], [-0.812, -1.102, -10.715], [-4.118, -1.48, -10.738], [-6.416, -4.432, -10.495], [-5.793, -11.145, -11.222], [-4.528, -8.688, -8.518], [-8.334, -4.221, -8.432], [-9.567, -12.948, -8.379], [-4.208, -4.278, -8.444], [-12.481, -13.006, -8.407], [-8.492, -8.573, -8.142], [-8.635, -6.339, -6.854], [-8.621, -2.158, -6.842], [-4.289, -6.505, -6.942], [-4.313, -2.114, -6.913], [-8.669, -10.852, -6.896], [-4.34, -10.828, -6.944], [-6.478, -10.797, -5.344], [-6.478, -6.478, -5.344], [-10.797, -10.797, -5.344], [-2.16, -6.478, -5.344], [-2.16, -2.16, -5.344], [-6.478, -2.16, -5.344], [-6.478, -8.638, -3.818], [-6.478, -4.319, -3.818], [-10.797, -8.638, -3.818], [-2.16, -4.319, -3.818], [-2.16, 0.0, -3.818], [-6.478, 0.0, -3.818], [0.0, 0.0, -2.29], [-4.319, -8.638, -2.29], [-4.319, 0.0, -2.29], [-8.638, -8.638, -2.29], [-8.638, -4.319, -2.29], [-4.319, -4.319, -2.29], [-4.319, -10.797, -0.764], [-4.319, -6.478, -0.764], [-8.638, -10.797, -0.764], [-8.638, -6.478, -0.764], [-8.638, -2.16, -0.764], [-4.319, -2.16, -0.764], [-6.478, -2.16, 0.764], [-10.797, -10.797, 0.764], [-2.16, -2.16, 0.764], [-6.478, -10.797, 0.764], [-6.478, -6.478, 0.764], [-10.797, -6.478, 0.764], [-6.478, 0.0, 2.29], [-10.797, -8.638, 2.29], [-2.16, 0.0, 2.29], [-6.478, -8.638, 2.29], [-6.478, -4.319, 2.29], [-2.16, -4.319, 2.29], [-4.319, -4.319, 3.818], [-4.319, 0.0, 3.818], [-8.638, -4.319, 3.818], [0.0, 0.0, 3.818], [-4.319, -8.638, 3.818], [-8.638, -8.638, 3.818], [-4.319, -2.16, 5.344], [-8.638, -10.797, 5.344], [-8.638, -2.16, 5.344], [-4.319, -10.797, 5.344], [-4.319, -6.478, 5.344], [-8.638, -6.478, 5.344], [-2.192, -6.482, 6.872], [-2.164, -2.132, 6.866], [-6.462, -6.625, 6.85], [-6.481, -2.064, 6.819], [-10.785, -10.832, 6.86], [-6.477, -10.754, 6.812], [-6.545, -4.323, 8.169], [-10.687, -8.648, 8.386], [-10.861, -12.946, 8.448], [-6.233, -8.728, 8.523], [-6.495, -12.908, 8.554], [-2.313, -4.256, 8.75], [-4.902, -3.489, 10.003], [-8.403, -3.731, 9.904], [-4.454, -0.108, 10.101], [-4.282, -12.992, 10.164], [-4.0, -8.785, 10.198], [-6.439, -10.602, 10.235], [-2.23, -2.081, 10.182], [-9.777, -6.948, 10.232], [-8.859, -10.201, 10.316], [-7.081, -7.058, 10.616], [-2.199, -4.521, 11.446], [-6.316, -12.812, 12.424], [-8.114, -2.162, 12.261], [-8.272, -8.39, 12.438], [-4.496, -2.103, 12.368], [-3.913, -11.089, 12.4], [-5.562, -7.745, 12.507], [-7.098, -5.038, 12.27], [-8.927, -11.39, 12.504], [-2.878, -7.114, 12.611], [-4.539, -5.017, 12.634], [-1.971, -2.418, 12.794], [-6.452, -0.222, 12.757], [-6.428, -10.297, 12.895], [-10.639, -9.497, 12.93], [-9.321, -5.896, 13.079], [-9.088, -3.703, 14.595], [-3.475, -3.592, 14.722], [-6.282, -3.572, 14.542], [-3.617, -8.792, 14.862], [-10.814, -11.384, 14.797], [-4.944, -0.946, 14.837], [-4.938, -6.302, 14.921], [-5.034, -11.42, 14.908], [-7.919, -0.972, 14.82], [-2.124, -1.056, 14.961], [-6.463, -8.745, 14.999], [-7.796, -11.355, 14.959], [-9.373, -8.82, 15.054], [-7.672, -6.316, 14.93], [-2.105, -6.228, 15.158], [-6.373, -12.398, 17.272], [-9.312, -12.335, 17.11], [-3.542, -1.963, 17.222], [-12.182, -12.378, 17.16], [-6.429, -1.958, 17.078], [-4.925, -4.532, 17.083], [-0.638, -2.005, 17.142], [-7.792, -4.548, 17.059], [-6.371, -7.145, 17.343], [-2.083, -4.426, 17.107], [-9.238, -7.029, 17.243], [-7.801, -9.725, 17.212], [-3.541, -7.166, 17.305], [-10.8, -9.783, 17.196], [-4.971, -9.773, 17.232], [-2.084, -1.154, 19.755], [-4.883, -1.107, 19.561], [-3.59, -3.591, 19.613], [-7.899, -0.983, 19.609], [-6.497, -3.608, 19.442], [-5.042, -6.111, 19.671], [-9.233, -3.631, 19.47], [-7.839, -6.301, 19.64], [-6.274, -8.846, 19.634], [-2.099, -6.169, 19.6], [-9.258, -8.73, 19.34], [-7.847, -11.429, 19.405], [-3.537, -8.625, 19.578], [-10.709, -11.574, 19.413], [-4.803, -11.287, 19.63]]}, "structure_relaxed_in_r2scan": {"lattice_angstrom": [[-8.638, 0.0, 0.0], [-4.319, -12.957, 0.0], [1.724, 4.251, 37.56]], "species": ["Ti", "Ti", "Ti", "Ti", "Ti", "Ti", "Ti", "Ti", "Ti", "Ti", "Ti", "Ti", "Ti", "Ti", "Ti", "As", "As", "As", "As", "As", "As", "As", "Ti", "Ti", "Ti", "Ti", "Ti", "Ti", "Ti", "Ti", "Ti", "Ti", "As", "Ti", "In", "As", "As", "In", "As", "In", "In", "In", "In", "As", "In", "In", "In", "In", "In", "In", "As", "As", "As", "As", "As", "As", "In", "In", "In", "In", "In", "In", "As", "As", "As", "As", "As", "As", "In", "In", "In", "In", "In", "In", "As", "As", "As", "As", "As", "As", "In", "In", "In", "In", "In", "In", "As", "As", "As", "As", "As", "As", "In", "In", "In", "In", "In", "In", "As", "As", "As", "As", "As", "As", "In", "In", "In", "In", "In", "In", "As", "As", "As", "As", "As", "As", "In", "In", "In", "In", "In", "Ti", "Ti", "In", "As", "As", "Ti", "Ti", "Ti", "Ti", "Ti", "Ti", "Ti", "Ti", "Ti", "Ti", "As", "As", "As", "As", "As", "As", "Ti", "Ti", "Ti", "Ti", "Ti", "Ti", "Ti", "Ti", "Ti", "Ti", "Ti", "Ti", "Ti", "Ti", "Ti", "Ti", "Ti", "Ti", "Ti", "Ti", "Ti", "Ti", "Ti", "Ti", "Ti", "Ti", "Ti", "Ti", "Ti", "Ti", "Ti", "Ti", "Ti", "Ti", "Ti", "Ti", "Ti", "Ti", "Ti", "Ti", "Ti", "Ti", "Ti", "Ti", "Ti"], "cartesian_positions_angstrom": [[-6.984, -8.619, -15.78], [-3.802, -3.38, -15.84], [-9.677, -9.064, -15.725], [-11.221, -11.539, -15.816], [-7.955, -1.123, -16.23], [-6.572, -3.576, -15.89], [-5.396, -1.074, -16.051], [-3.764, -8.764, -15.882], [-8.118, -6.155, -15.856], [-2.219, -6.476, -15.574], [-1.908, -1.139, -15.519], [-1.027, -3.782, -15.404], [-8.231, -11.672, -15.358], [-5.553, -11.008, -15.466], [-5.246, -6.134, -15.195], [-9.977, -10.662, -13.691], [-5.301, -8.644, -13.863], [-3.269, -4.928, -13.797], [-9.02, -7.6, -13.799], [-3.937, -1.23, -14.018], [0.026, 0.156, -14.142], [-7.4, -4.647, -13.828], [-7.517, -9.891, -13.138], [-6.19, -0.213, -13.465], [-5.301, -3.238, -13.161], [-8.36, -2.254, -13.38], [-2.319, -2.694, -12.717], [-9.57, -5.329, -12.764], [-3.194, -7.469, -12.891], [-6.759, -6.88, -12.687], [-3.877, -10.592, -12.982], [-6.524, -12.616, -12.988], [-6.731, -1.698, -11.481], [-3.766, -4.825, -11.293], [-9.498, -11.25, -10.964], [-4.841, -6.981, -10.913], [-10.178, -3.944, -10.485], [-9.637, -7.28, -10.68], [-2.961, -9.309, -10.868], [-6.909, -8.784, -10.366], [-0.85, -1.023, -10.702], [-4.04, -1.478, -10.721], [-6.538, -4.429, -10.619], [-5.814, -11.032, -11.28], [-4.471, -8.699, -8.508], [-8.299, -4.203, -8.43], [-9.525, -13.013, -8.394], [-4.236, -4.299, -8.499], [-12.434, -13.01, -8.433], [-8.679, -8.569, -8.187], [-8.637, -6.335, -6.838], [-8.625, -2.14, -6.825], [-4.296, -6.503, -6.933], [-4.326, -2.159, -6.886], [-8.667, -10.868, -6.907], [-4.333, -10.84, -6.921], [-6.478, -10.797, -5.344], [-6.478, -6.478, -5.344], [-10.797, -10.797, -5.344], [-2.16, -6.478, -5.344], [-2.16, -2.16, -5.344], [-6.478, -2.16, -5.344], [-6.478, -8.638, -3.818], [-6.478, -4.319, -3.818], [-10.797, -8.638, -3.818], [-2.16, -4.319, -3.818], [-2.16, 0.0, -3.818], [-6.478, 0.0, -3.818], [0.0, 0.0, -2.29], [-4.319, -8.638, -2.29], [-4.319, 0.0, -2.29], [-8.638, -8.638, -2.29], [-8.638, -4.319, -2.29], [-4.319, -4.319, -2.29], [-4.319, -10.797, -0.764], [-4.319, -6.478, -0.764], [-8.638, -10.797, -0.764], [-8.638, -6.478, -0.764], [-8.638, -2.16, -0.764], [-4.319, -2.16, -0.764], [-6.478, -2.16, 0.764], [-10.797, -10.797, 0.764], [-2.16, -2.16, 0.764], [-6.478, -10.797, 0.764], [-6.478, -6.478, 0.764], [-10.797, -6.478, 0.764], [-6.478, 0.0, 2.29], [-10.797, -8.638, 2.29], [-2.16, 0.0, 2.29], [-6.478, -8.638, 2.29], [-6.478, -4.319, 2.29], [-2.16, -4.319, 2.29], [-4.319, -4.319, 3.818], [-4.319, 0.0, 3.818], [-8.638, -4.319, 3.818], [0.0, 0.0, 3.818], [-4.319, -8.638, 3.818], [-8.638, -8.638, 3.818], [-4.319, -2.16, 5.344], [-8.638, -10.797, 5.344], [-8.638, -2.16, 5.344], [-4.319, -10.797, 5.344], [-4.319, -6.478, 5.344], [-8.638, -6.478, 5.344], [-2.195, -6.393, 6.851], [-2.163, -2.231, 6.929], [-6.453, -6.659, 6.9], [-6.482, -2.058, 6.844], [-10.778, -10.81, 6.901], [-6.471, -10.812, 6.821], [-6.45, -4.322, 8.161], [-10.913, -8.55, 8.275], [-10.82, -12.932, 8.493], [-6.357, -8.821, 8.55], [-6.481, -12.948, 8.526], [-2.247, -4.333, 8.802], [-5.044, -3.444, 10.177], [-8.345, -3.893, 9.909], [-4.401, -0.188, 10.146], [-4.276, -12.982, 10.181], [-4.101, -8.764, 10.209], [-6.458, -10.764, 10.192], [-2.172, -2.096, 10.27], [-9.708, -7.257, 10.233], [-8.888, -10.192, 10.391], [-7.025, -6.866, 10.698], [-2.142, -4.573, 11.513], [-6.288, -12.829, 12.506], [-7.996, -2.207, 12.146], [-8.26, -8.42, 12.516], [-4.338, -2.096, 12.407], [-3.866, -11.112, 12.415], [-5.548, -7.697, 12.531], [-6.96, -4.958, 12.41], [-8.875, -11.428, 12.536], [-2.784, -7.262, 12.56], [-4.35, -5.128, 12.816], [-1.836, -2.425, 12.863], [-6.41, -0.253, 12.795], [-6.387, -10.311, 12.878], [-10.566, -9.589, 13.057], [-9.254, -5.948, 13.026], [-9.064, -3.769, 14.623], [-3.419, -3.512, 14.788], [-6.287, -3.608, 14.764], [-3.57, -8.814, 14.932], [-10.848, -11.455, 14.929], [-4.93, -0.939, 14.897], [-4.973, -6.391, 15.06], [-5.038, -11.416, 14.934], [-7.989, -0.977, 14.776], [-2.16, -1.016, 15.045], [-6.468, -8.759, 15.005], [-7.783, -11.347, 14.985], [-9.381, -8.857, 15.241], [-7.66, -6.314, 14.94], [-2.197, -6.118, 15.043], [-6.406, -12.398, 17.359], [-9.306, -12.331, 17.123], [-3.584, -1.991, 17.229], [-12.227, -12.446, 17.17], [-6.458, -1.913, 17.056], [-4.879, -4.542, 17.099], [-0.618, -2.058, 17.072], [-7.763, -4.574, 17.081], [-6.424, -7.224, 17.391], [-2.076, -4.424, 17.107], [-9.241, -6.932, 17.181], [-7.687, -9.779, 17.24], [-3.44, -7.246, 17.259], [-10.846, -9.92, 17.345], [-4.952, -9.709, 17.19], [-2.124, -1.211, 19.738], [-4.873, -1.078, 19.574], [-3.632, -3.548, 19.659], [-8.022, -0.992, 19.608], [-6.512, -3.612, 19.457], [-5.028, -6.101, 19.632], [-9.244, -3.606, 19.451], [-7.884, -6.224, 19.586], [-6.299, -8.862, 19.643], [-2.13, -6.189, 19.549], [-9.231, -8.669, 19.256], [-8.008, -11.391, 19.404], [-3.594, -8.589, 19.599], [-10.812, -11.706, 19.526], [-4.834, -11.252, 19.575]]}}, {"contact_face": "(0001)", "contact_strains_percent": [6.2, -5.8], "area_angstrom2": 111.9, "formula": "As56In48Ti98", "electron_barrier_eV": -0.33, "hole_barrier_eV": 0.58, "interface_energy_J_per_m2": -1.09, "rough_electron_barriers_at_the_semiconductors_upper_and_lower_faces_from_the_field_in_its_middle_eV": [-0.42, -0.25], "k_mesh": [4, 2, 1], "largest_force_eV_per_angstrom": 0.061, "relaxation_settled": true, "thickest_mixed_layer_angstrom": 2.8, "contact_atoms": 98, "contact_atoms_over_3.6_angstrom_from_the_semiconductors": 45, "structure_from_the_learned_potential": {"lattice_angstrom": [[8.638, 0.0, 0.0], [0.0, 12.957, 0.0], [-0.572, 0.901, 39.663]], "species": ["Ti", "Ti", "Ti", "Ti", "Ti", "Ti", "Ti", "Ti", "Ti", "Ti", "Ti", "Ti", "Ti", "Ti", "Ti", "As", "As", "As", "As", "As", "As", "Ti", "Ti", "As", "Ti", "Ti", "Ti", "Ti", "Ti", "Ti", "Ti", "Ti", "Ti", "Ti", "Ti", "As", "As", "In", "In", "In", "As", "As", "In", "As", "In", "In", "In", "In", "In", "In", "In", "In", "As", "As", "As", "As", "As", "As", "In", "In", "In", "In", "In", "In", "As", "As", "As", "As", "As", "As", "In", "In", "In", "In", "In", "In", "As", "As", "As", "As", "As", "As", "In", "In", "In", "In", "In", "In", "As", "As", "As", "As", "As", "As", "In", "In", "In", "In", "In", "In", "As", "As", "As", "As", "As", "As", "In", "In", "In", "In", "In", "In", "As", "As", "As", "As", "As", "As", "In", "In", "In", "In", "In", "In", "Ti", "As", "As", "Ti", "Ti", "Ti", "Ti", "Ti", "Ti", "Ti", "Ti", "Ti", "As", "As", "As", "As", "As", "As", "Ti", "Ti", "Ti", "Ti", "Ti", "Ti", "Ti", "Ti", "Ti", "Ti", "Ti", "Ti", "Ti", "Ti", "Ti", "Ti", "Ti", "Ti", "Ti", "Ti", "Ti", "Ti", "Ti", "Ti", "Ti", "Ti", "Ti", "Ti", "Ti", "Ti", "Ti", "Ti", "Ti", "Ti", "Ti", "Ti", "Ti", "Ti", "Ti", "Ti", "Ti", "Ti", "Ti", "Ti", "Ti", "Ti", "Ti", "Ti", "Ti", "Ti", "Ti", "Ti", "Ti", "Ti", "Ti", "Ti", "Ti", "Ti", "Ti", "Ti"], "cartesian_positions_angstrom": [[3.753, 3.61, -15.936], [2.03, 5.952, -15.829], [3.58, 11.175, -15.852], [6.135, 8.755, -15.649], [8.205, 1.121, -15.861], [6.466, 11.757, -15.635], [2.826, 0.928, -15.67], [9.17, 9.091, -15.804], [7.269, 4.018, -15.72], [5.148, 6.082, -15.651], [7.997, 6.609, -15.735], [5.723, 1.694, -15.407], [3.305, 8.244, -15.326], [1.301, 3.198, -15.235], [0.735, 11.753, -14.965], [7.481, 10.164, -13.9], [4.705, -0.09, -13.995], [2.26, 9.981, -13.843], [5.325, 3.942, -13.874], [9.054, 5.046, -13.819], [1.001, 1.072, -13.7], [3.257, 5.523, -13.532], [4.876, 10.34, -13.586], [5.029, 7.708, -13.474], [1.061, 7.566, -13.402], [3.478, 2.206, -13.358], [7.374, 12.746, -13.091], [7.588, 2.772, -13.089], [6.785, 5.912, -13.068], [2.665, 12.233, -12.609], [9.112, 10.149, -11.986], [6.316, 9.275, -11.596], [3.319, 8.892, -11.734], [1.276, 4.338, -11.444], [4.282, 4.124, -11.373], [2.496, 6.48, -11.226], [4.541, 11.135, -11.051], [5.869, 1.365, -10.98], [8.345, 7.314, -10.918], [8.988, 1.553, -10.839], [7.468, 11.538, -10.745], [3.017, 1.95, -10.865], [5.246, 6.713, -10.63], [2.042, 11.217, -10.319], [7.079, 4.25, -10.49], [1.9, 8.684, -9.125], [4.719, 0.197, -8.562], [0.592, 4.236, -8.462], [4.08, 4.337, -8.5], [8.704, 12.82, -8.504], [7.766, 8.451, -8.215], [4.766, 8.691, -8.311], [4.31, 2.223, -6.878], [4.317, 6.468, -6.867], [4.361, 10.969, -6.968], [0.014, 2.09, -6.927], [-0.016, 6.301, -6.85], [-0.009, 10.696, -6.922], [6.478, 10.797, -5.344], [6.478, 2.16, -5.344], [6.478, 6.478, -5.344], [2.16, 10.797, -5.344], [2.16, 2.16, -5.344], [2.16, 6.478, -5.344], [6.478, 0.0, -3.818], [6.478, 4.319, -3.818], [6.478, 8.638, -3.818], [2.16, 0.0, -3.818], [2.16, 4.319, -3.818], [2.16, 8.638, -3.818], [0.0, 8.638, -2.29], [0.0, 0.0, -2.29], [0.0, 4.319, -2.29], [4.319, 8.638, -2.29], [4.319, 0.0, -2.29], [4.319, 4.319, -2.29], [0.0, 10.797, -0.764], [0.0, 2.16, -0.764], [0.0, 6.478, -0.764], [4.319, 10.797, -0.764], [4.319, 2.16, -0.764], [4.319, 6.478, -0.764], [2.16, 6.478, 0.764], [2.16, 10.797, 0.764], [2.16, 2.16, 0.764], [6.478, 6.478, 0.764], [6.478, 10.797, 0.764], [6.478, 2.16, 0.764], [2.16, 8.638, 2.29], [2.16, 0.0, 2.29], [2.16, 4.319, 2.29], [6.478, 8.638, 2.29], [6.478, 0.0, 2.29], [6.478, 4.319, 2.29], [4.319, 4.319, 3.818], [4.319, 8.638, 3.818], [4.319, 0.0, 3.818], [0.0, 4.319, 3.818], [0.0, 8.638, 3.818], [0.0, 0.0, 3.818], [4.319, 6.478, 5.344], [4.319, 10.797, 5.344], [4.319, 2.16, 5.344], [0.0, 6.478, 5.344], [0.0, 10.797, 5.344], [0.0, 2.16, 5.344], [6.492, 2.139, 6.821], [6.456, 6.558, 6.969], [6.474, 10.877, 6.872], [2.148, 2.134, 6.857], [2.17, 6.428, 6.831], [2.151, 10.87, 6.8], [6.359, 4.244, 8.33], [6.55, 0.044, 8.42], [2.203, 12.959, 8.406], [2.493, 8.66, 8.382], [6.676, 8.784, 8.59], [2.126, 4.287, 8.615], [4.479, 9.869, 9.814], [0.441, 9.477, 9.851], [0.055, 12.531, 9.921], [4.383, 0.112, 9.979], [8.423, 3.908, 10.027], [4.423, 3.555, 10.04], [2.003, 6.48, 10.086], [8.226, 6.786, 10.255], [4.428, 6.717, 10.308], [6.228, 7.907, 11.371], [3.335, 8.389, 12.198], [4.756, 11.101, 12.376], [0.725, 10.844, 12.4], [3.694, 1.885, 12.379], [0.38, 7.843, 12.485], [7.037, 3.206, 12.498], [4.675, 5.317, 12.434], [0.137, 0.675, 12.555], [7.125, 5.738, 12.718], [6.15, 0.78, 12.752], [2.534, 12.553, 12.97], [2.258, 6.154, 12.886], [7.105, 9.704, 12.93], [1.089, 2.953, 12.97], [2.706, 10.148, 14.318], [7.028, 11.929, 14.354], [0.254, 4.926, 14.368], [3.102, 4.278, 14.46], [7.113, 7.409, 14.641], [4.228, 7.024, 14.601], [4.373, 12.616, 14.812], [5.258, 9.701, 14.779], [7.912, 1.852, 14.814], [2.301, 1.679, 14.889], [5.078, 2.34, 14.592], [6.032, 4.76, 15.041], [0.882, 12.328, 14.988], [8.684, 9.735, 14.989], [1.509, 7.377, 15.11], [5.579, 6.558, 17.034], [6.723, 8.936, 17.049], [4.938, 11.291, 17.186], [6.112, 0.933, 16.915], [7.348, 3.386, 17.217], [8.28, 6.133, 16.924], [0.754, 8.883, 17.438], [7.793, 11.478, 17.078], [9.039, 1.108, 17.185], [1.396, 3.774, 16.81], [2.98, 5.914, 16.898], [3.572, 8.653, 16.94], [2.219, 11.229, 17.052], [3.368, 0.775, 17.325], [4.288, 3.44, 16.967], [7.349, 7.266, 19.393], [8.139, 10.006, 19.586], [6.335, 12.363, 19.37], [7.775, 1.7, 19.658], [8.88, 4.53, 19.298], [1.523, 6.896, 19.013], [2.481, 9.572, 19.444], [0.82, 12.348, 19.34], [1.814, 2.078, 19.246], [3.115, 4.402, 19.405], [4.286, 7.131, 19.39], [5.338, 9.593, 19.372], [3.52, 12.114, 19.552], [4.948, 2.032, 19.351], [5.881, 4.716, 19.133], [5.778, 6.281, 21.612], [6.703, 9.0, 21.698], [4.896, 11.289, 21.752], [5.971, 1.022, 21.712], [7.262, 3.652, 21.432], [8.595, 5.846, 21.82], [0.814, 8.379, 21.499], [7.589, 11.757, 21.839], [9.337, 0.732, 21.961], [1.476, 3.414, 21.691], [2.764, 6.208, 21.503], [3.746, 8.804, 21.79], [1.702, 11.025, 21.668], [3.281, 1.126, 21.518], [4.629, 3.669, 21.657]]}, "structure_relaxed_in_r2scan": {"lattice_angstrom": [[8.638, 0.0, 0.0], [0.0, 12.957, 0.0], [-0.562, 0.972, 39.611]], "species": ["Ti", "Ti", "Ti", "Ti", "Ti", "Ti", "Ti", "Ti", "Ti", "Ti", "Ti", "Ti", "Ti", "Ti", "Ti", "As", "As", "As", "As", "As", "As", "Ti", "Ti", "As", "Ti", "Ti", "Ti", "Ti", "Ti", "Ti", "Ti", "Ti", "Ti", "Ti", "Ti", "As", "As", "In", "In", "In", "As", "As", "In", "As", "In", "In", "In", "In", "In", "In", "In", "In", "As", "As", "As", "As", "As", "As", "In", "In", "In", "In", "In", "In", "As", "As", "As", "As", "As", "As", "In", "In", "In", "In", "In", "In", "As", "As", "As", "As", "As", "As", "In", "In", "In", "In", "In", "In", "As", "As", "As", "As", "As", "As", "In", "In", "In", "In", "In", "In", "As", "As", "As", "As", "As", "As", "In", "In", "In", "In", "In", "In", "As", "As", "As", "As", "As", "As", "In", "In", "In", "In", "In", "In", "Ti", "As", "As", "Ti", "Ti", "Ti", "Ti", "Ti", "Ti", "Ti", "Ti", "Ti", "As", "As", "As", "As", "As", "As", "Ti", "Ti", "Ti", "Ti", "Ti", "Ti", "Ti", "Ti", "Ti", "Ti", "Ti", "Ti", "Ti", "Ti", "Ti", "Ti", "Ti", "Ti", "Ti", "Ti", "Ti", "Ti", "Ti", "Ti", "Ti", "Ti", "Ti", "Ti", "Ti", "Ti", "Ti", "Ti", "Ti", "Ti", "Ti", "Ti", "Ti", "Ti", "Ti", "Ti", "Ti", "Ti", "Ti", "Ti", "Ti", "Ti", "Ti", "Ti", "Ti", "Ti", "Ti", "Ti", "Ti", "Ti", "Ti", "Ti", "Ti", "Ti", "Ti", "Ti"], "cartesian_positions_angstrom": [[3.81, 3.535, -15.951], [2.065, 5.928, -15.769], [3.669, 11.088, -15.81], [6.193, 8.712, -15.61], [8.242, 1.069, -15.813], [6.528, 11.654, -15.582], [2.841, 0.857, -15.606], [9.217, 9.038, -15.73], [7.291, 3.975, -15.727], [5.189, 6.076, -15.696], [8.047, 6.564, -15.737], [5.792, 1.651, -15.296], [3.363, 8.195, -15.27], [1.3, 3.177, -15.289], [0.774, 11.661, -14.966], [7.512, 10.088, -13.783], [4.73, -0.182, -13.982], [2.285, 9.907, -13.762], [5.368, 3.919, -13.902], [9.08, 4.993, -13.777], [1.037, 1.039, -13.678], [3.323, 5.528, -13.493], [4.918, 10.279, -13.485], [5.096, 7.66, -13.436], [1.086, 7.503, -13.363], [3.591, 2.133, -13.299], [7.372, 12.746, -13.085], [7.607, 2.706, -13.107], [6.817, 5.838, -13.027], [2.7, 12.211, -12.579], [9.135, 10.085, -11.87], [6.351, 9.255, -11.401], [3.366, 8.806, -11.627], [1.34, 4.28, -11.356], [4.38, 4.076, -11.443], [2.545, 6.399, -11.161], [4.57, 11.117, -10.985], [5.869, 1.354, -10.929], [8.361, 7.242, -10.909], [8.998, 1.517, -10.794], [7.499, 11.55, -10.687], [3.031, 1.923, -10.8], [5.302, 6.641, -10.591], [2.028, 11.26, -10.269], [7.117, 4.205, -10.512], [1.871, 8.696, -9.123], [4.759, 0.188, -8.52], [0.598, 4.275, -8.447], [4.019, 4.308, -8.553], [8.686, 12.844, -8.442], [7.692, 8.557, -8.327], [4.726, 8.732, -8.375], [4.3, 2.236, -6.86], [4.319, 6.476, -6.902], [4.351, 10.963, -6.938], [0.011, 2.13, -6.888], [-0.022, 6.418, -6.889], [-0.004, 10.696, -6.908], [6.478, 10.797, -5.344], [6.478, 2.16, -5.344], [6.478, 6.478, -5.344], [2.16, 10.797, -5.344], [2.16, 2.16, -5.344], [2.16, 6.478, -5.344], [6.478, 0.0, -3.818], [6.478, 4.319, -3.818], [6.478, 8.638, -3.818], [2.16, 0.0, -3.818], [2.16, 4.319, -3.818], [2.16, 8.638, -3.818], [0.0, 8.638, -2.29], [0.0, 0.0, -2.29], [0.0, 4.319, -2.29], [4.319, 8.638, -2.29], [4.319, 0.0, -2.29], [4.319, 4.319, -2.29], [0.0, 10.797, -0.764], [0.0, 2.16, -0.764], [0.0, 6.478, -0.764], [4.319, 10.797, -0.764], [4.319, 2.16, -0.764], [4.319, 6.478, -0.764], [2.16, 6.478, 0.764], [2.16, 10.797, 0.764], [2.16, 2.16, 0.764], [6.478, 6.478, 0.764], [6.478, 10.797, 0.764], [6.478, 2.16, 0.764], [2.16, 8.638, 2.29], [2.16, 0.0, 2.29], [2.16, 4.319, 2.29], [6.478, 8.638, 2.29], [6.478, 0.0, 2.29], [6.478, 4.319, 2.29], [4.319, 4.319, 3.818], [4.319, 8.638, 3.818], [4.319, 0.0, 3.818], [0.0, 4.319, 3.818], [0.0, 8.638, 3.818], [0.0, 0.0, 3.818], [4.319, 6.478, 5.344], [4.319, 10.797, 5.344], [4.319, 2.16, 5.344], [0.0, 6.478, 5.344], [0.0, 10.797, 5.344], [0.0, 2.16, 5.344], [6.49, 2.161, 6.841], [6.462, 6.564, 6.97], [6.479, 10.89, 6.871], [2.145, 2.125, 6.884], [2.167, 6.411, 6.88], [2.152, 10.841, 6.826], [6.311, 4.276, 8.343], [6.519, 0.049, 8.422], [2.187, 12.94, 8.406], [2.534, 8.647, 8.404], [6.742, 8.8, 8.52], [2.058, 4.257, 8.669], [4.571, 9.825, 9.843], [0.492, 9.392, 9.937], [0.028, 12.471, 9.909], [4.35, 0.111, 10.018], [8.324, 3.727, 10.052], [4.398, 3.525, 10.096], [1.985, 6.435, 10.18], [8.194, 6.746, 10.342], [4.39, 6.732, 10.394], [6.212, 7.823, 11.5], [3.305, 8.421, 12.264], [4.775, 11.128, 12.403], [0.623, 10.932, 12.399], [3.678, 1.819, 12.399], [0.427, 7.843, 12.548], [6.887, 3.163, 12.511], [4.727, 5.3, 12.488], [0.085, 0.712, 12.536], [7.188, 5.654, 12.765], [6.099, 0.735, 12.784], [2.519, 12.53, 12.963], [2.293, 6.118, 12.908], [7.08, 9.688, 12.956], [1.19, 2.959, 12.976], [2.67, 10.147, 14.315], [6.999, 11.933, 14.414], [0.316, 4.892, 14.434], [3.172, 4.308, 14.543], [7.118, 7.36, 14.646], [4.307, 7.002, 14.63], [4.309, 12.626, 14.849], [5.215, 9.67, 14.8], [7.894, 1.853, 14.831], [2.249, 1.73, 15.002], [5.077, 2.316, 14.641], [6.082, 4.719, 15.094], [0.877, 12.305, 14.965], [8.697, 9.703, 14.977], [1.617, 7.396, 15.113], [5.595, 6.499, 17.036], [6.754, 8.866, 17.035], [4.979, 11.351, 17.179], [6.141, 1.013, 17.026], [7.454, 3.382, 17.206], [8.333, 6.146, 16.932], [0.773, 8.908, 17.42], [7.81, 11.402, 17.135], [9.021, 1.03, 17.181], [1.46, 3.798, 16.879], [2.976, 5.938, 17.018], [3.616, 8.606, 17.04], [2.26, 11.195, 17.01], [3.415, 0.722, 17.332], [4.268, 3.419, 17.038], [7.35, 7.206, 19.428], [8.088, 9.956, 19.569], [6.388, 12.388, 19.351], [7.799, 1.759, 19.625], [8.997, 4.517, 19.282], [1.511, 6.967, 19.125], [2.494, 9.632, 19.414], [0.826, 12.293, 19.335], [1.883, 2.077, 19.224], [3.2, 4.413, 19.514], [4.348, 7.154, 19.406], [5.313, 9.648, 19.3], [3.584, 12.128, 19.61], [4.977, 2.027, 19.355], [5.933, 4.682, 19.099], [5.743, 6.125, 21.556], [6.59, 8.891, 21.65], [4.979, 11.243, 21.744], [6.038, 0.934, 21.672], [7.317, 3.721, 21.435], [8.706, 5.899, 21.697], [0.792, 8.439, 21.55], [7.652, 11.663, 21.791], [9.319, 0.765, 21.923], [1.487, 3.389, 21.642], [2.823, 6.245, 21.544], [3.667, 8.879, 21.766], [1.727, 11.08, 21.658], [3.308, 1.139, 21.54], [4.747, 3.508, 21.699]]}}, {"contact_face": "(10-10)", "contact_strains_percent": [4.1, -1.3], "area_angstrom2": 56.0, "formula": "As29In24Ti44", "electron_barrier_eV": -0.5, "hole_barrier_eV": 0.75, "interface_energy_J_per_m2": -0.84, "rough_electron_barriers_at_the_semiconductors_upper_and_lower_faces_from_the_field_in_its_middle_eV": [-0.19, -0.81], "k_mesh": [6, 4, 1], "largest_force_eV_per_angstrom": 0.097, "relaxation_settled": true, "thickest_mixed_layer_angstrom": 2.9, "contact_atoms": 44, "contact_atoms_over_3.6_angstrom_from_the_semiconductors": 16, "structure_from_the_learned_potential": {"lattice_angstrom": [[4.319, 4.319, 0.0], [-8.638, 4.319, 0.0], [0.087, -1.935, 38.483]], "species": ["Ti", "Ti", "Ti", "Ti", "Ti", "Ti", "Ti", "Ti", "Ti", "Ti", "As", "As", "Ti", "As", "Ti", "In", "Ti", "Ti", "In", "In", "As", "As", "As", "In", "In", "In", "As", "As", "As", "In", "In", "In", "As", "As", "As", "In", "In", "In", "As", "As", "As", "In", "In", "In", "As", "As", "As", "In", "In", "In", "As", "As", "As", "In", "In", "In", "As", "As", "As", "In", "In", "Ti", "As", "As", "Ti", "In", "Ti", "Ti", "Ti", "As", "Ti", "As", "As", "Ti", "Ti", "Ti", "Ti", "Ti", "Ti", "Ti", "Ti", "Ti", "Ti", "Ti", "Ti", "Ti", "Ti", "Ti", "Ti", "Ti", "Ti", "Ti", "Ti", "Ti", "Ti", "Ti", "Ti"], "cartesian_positions_angstrom": [[0.182, 6.113, -16.518], [-5.735, 7.224, -16.24], [-7.783, 4.672, -16.186], [-2.39, 3.752, -16.112], [0.214, 3.441, -15.775], [-2.461, 6.407, -15.697], [-5.068, 4.611, -15.599], [-1.451, 1.397, -15.067], [-4.169, 2.293, -13.939], [1.267, 1.765, -13.877], [-3.252, 4.839, -13.832], [-6.544, 3.728, -13.739], [-4.676, 7.218, -13.688], [1.356, 4.269, -13.608], [-1.147, 3.731, -13.058], [-0.611, 0.969, -11.982], [-4.763, 4.46, -11.9], [-2.236, 6.372, -11.845], [2.163, 2.303, -11.24], [-3.459, 1.939, -11.262], [-2.164, 4.345, -10.323], [-6.467, 3.972, -10.0], [2.093, 4.41, -9.727], [-4.292, 4.294, -8.488], [-8.559, 4.332, -8.345], [-0.239, 4.343, -8.353], [-4.311, 6.435, -6.929], [0.002, 2.174, -6.881], [-0.005, 6.51, -6.89], [-2.16, 2.16, -5.344], [-2.16, 6.478, -5.344], [2.16, 2.16, -5.344], [-2.16, 4.319, -3.818], [-6.478, 4.319, -3.818], [2.16, 4.319, -3.818], [-4.319, 8.638, -2.29], [0.0, 4.319, -2.29], [-4.319, 4.319, -2.29], [0.0, 2.16, -0.764], [-4.319, 2.16, -0.764], [-4.319, 6.478, -0.764], [-2.16, 6.478, 0.764], [-6.478, 6.478, 0.764], [-2.16, 2.16, 0.764], [-6.478, 4.319, 2.29], [2.16, 4.319, 2.29], [-2.16, 4.319, 2.29], [0.0, 4.319, 3.818], [-4.319, 4.319, 3.818], [0.0, 0.0, 3.818], [-4.319, 2.16, 5.344], [-4.319, 6.478, 5.344], [0.0, 2.16, 5.344], [-6.501, 6.487, 6.909], [-2.172, 2.167, 6.809], [-2.14, 6.467, 6.91], [-1.605, 4.237, 8.32], [1.845, 4.392, 8.379], [-6.56, 4.32, 8.541], [-0.353, 0.257, 9.936], [-3.599, 4.618, 9.968], [0.22, 4.205, 10.415], [-1.094, 6.256, 10.747], [2.228, 2.52, 11.012], [-6.232, 4.204, 11.1], [-1.829, 2.399, 11.436], [-2.483, 5.273, 12.743], [2.422, 4.268, 12.886], [-4.15, 2.237, 12.96], [-3.787, 7.711, 12.917], [0.718, 1.611, 12.77], [-0.036, 4.112, 13.386], [-4.806, 4.61, 13.176], [-1.585, 2.52, 14.436], [-6.453, 3.837, 14.814], [-4.607, 6.343, 14.923], [1.147, 5.21, 15.439], [-0.4, 0.314, 15.343], [-1.55, 5.413, 15.394], [-3.813, 3.686, 15.472], [1.231, 2.526, 15.425], [-1.981, 2.16, 17.247], [-5.609, 5.177, 17.224], [-0.13, 3.999, 17.501], [-3.245, 7.218, 17.193], [0.442, 1.262, 18.05], [-2.836, 4.62, 18.028], [2.669, 3.58, 17.763], [-0.564, 6.823, 17.819], [-1.122, 2.959, 19.933], [-4.368, 6.247, 19.681], [1.116, 5.296, 19.58], [-6.562, 4.061, 19.822], [1.637, 2.526, 20.269], [-1.589, 5.748, 20.384], [3.593, 4.485, 20.574], [-3.825, 3.623, 20.519]]}, "structure_relaxed_in_r2scan": {"lattice_angstrom": [[4.319, 4.319, 0.0], [-8.638, 4.319, 0.0], [0.072, -1.874, 38.47]], "species": ["Ti", "Ti", "Ti", "Ti", "Ti", "Ti", "Ti", "Ti", "Ti", "Ti", "As", "As", "Ti", "As", "Ti", "In", "Ti", "Ti", "In", "In", "As", "As", "As", "In", "In", "In", "As", "As", "As", "In", "In", "In", "As", "As", "As", "In", "In", "In", "As", "As", "As", "In", "In", "In", "As", "As", "As", "In", "In", "In", "As", "As", "As", "In", "In", "In", "As", "As", "As", "In", "In", "Ti", "As", "As", "Ti", "In", "Ti", "Ti", "Ti", "As", "Ti", "As", "As", "Ti", "Ti", "Ti", "Ti", "Ti", "Ti", "Ti", "Ti", "Ti", "Ti", "Ti", "Ti", "Ti", "Ti", "Ti", "Ti", "Ti", "Ti", "Ti", "Ti", "Ti", "Ti", "Ti", "Ti"], "cartesian_positions_angstrom": [[0.231, 5.894, -16.431], [-5.762, 7.177, -16.114], [-7.743, 4.564, -16.123], [-2.439, 3.636, -16.084], [0.238, 3.209, -15.856], [-2.391, 6.31, -15.661], [-5.023, 4.537, -15.543], [-1.372, 1.343, -15.089], [-4.08, 2.253, -13.887], [1.313, 1.678, -13.852], [-3.207, 4.771, -13.777], [-6.486, 3.63, -13.694], [-4.598, 7.168, -13.641], [1.492, 4.142, -13.76], [-1.022, 3.725, -13.17], [-0.688, 1.041, -12.022], [-4.742, 4.408, -11.86], [-2.17, 6.308, -11.78], [2.266, 2.274, -11.227], [-3.543, 1.888, -11.193], [-2.159, 4.264, -10.257], [-6.512, 3.916, -9.985], [2.114, 4.382, -9.748], [-4.329, 4.339, -8.501], [-8.558, 4.37, -8.351], [-0.223, 4.367, -8.366], [-4.318, 6.472, -6.905], [-0.002, 2.205, -6.861], [-0.005, 6.537, -6.881], [-2.16, 2.16, -5.344], [-2.16, 6.478, -5.344], [2.16, 2.16, -5.344], [-2.16, 4.319, -3.818], [-6.478, 4.319, -3.818], [2.16, 4.319, -3.818], [-4.319, 8.638, -2.29], [0.0, 4.319, -2.29], [-4.319, 4.319, -2.29], [0.0, 2.16, -0.764], [-4.319, 2.16, -0.764], [-4.319, 6.478, -0.764], [-2.16, 6.478, 0.764], [-6.478, 6.478, 0.764], [-2.16, 2.16, 0.764], [-6.478, 4.319, 2.29], [2.16, 4.319, 2.29], [-2.16, 4.319, 2.29], [0.0, 4.319, 3.818], [-4.319, 4.319, 3.818], [0.0, 0.0, 3.818], [-4.319, 2.16, 5.344], [-4.319, 6.478, 5.344], [0.0, 2.16, 5.344], [-6.496, 6.471, 6.929], [-2.171, 2.162, 6.821], [-2.144, 6.463, 6.923], [-1.611, 4.243, 8.33], [1.922, 4.387, 8.373], [-6.558, 4.304, 8.543], [-0.324, 0.292, 10.002], [-3.591, 4.506, 10.014], [0.247, 4.197, 10.404], [-1.094, 6.238, 10.761], [2.265, 2.528, 11.025], [-6.176, 4.217, 11.096], [-1.754, 2.453, 11.488], [-2.492, 5.29, 12.827], [2.496, 4.3, 12.861], [-4.096, 2.217, 12.956], [-3.73, 7.697, 13.004], [0.809, 1.598, 12.887], [0.004, 4.086, 13.352], [-4.827, 4.598, 13.215], [-1.539, 2.505, 14.473], [-6.42, 3.783, 14.926], [-4.617, 6.315, 15.008], [1.181, 5.202, 15.393], [-0.375, 0.299, 15.406], [-1.468, 5.385, 15.418], [-3.737, 3.693, 15.517], [1.283, 2.515, 15.503], [-1.986, 2.065, 17.3], [-5.557, 5.165, 17.317], [-0.122, 3.962, 17.492], [-3.215, 7.148, 17.279], [0.487, 1.211, 18.061], [-2.792, 4.544, 18.078], [2.692, 3.556, 17.83], [-0.516, 6.788, 17.858], [-1.125, 2.903, 19.984], [-4.337, 6.233, 19.748], [1.063, 5.246, 19.667], [-6.568, 4.022, 19.878], [1.67, 2.469, 20.278], [-1.569, 5.684, 20.425], [3.561, 4.43, 20.548], [-3.83, 3.601, 20.544]]}}], "notes_on_the_results": {"notes": ["in cells 1, 2, 3 and 4 the two interfaces together are rich in the semiconductor's anions, as the search could choose among a face's endings and add atoms; a real contact with fewer to draw on could have another barrier", "at electron barriers under 0.11 eV the Fermi level is inside r²SCAN's own conduction band, whose electrons may hold the barrier up", "in all of its cells the two crystals have mixed, so the interface isn't abrupt: the barrier there is that of the mixed layer found, and not of the contact's own crystal and face, and the interface energy includes the heat of that reaction, as far as this thin cell and short search let it go", "the search could add or remove atoms at the chemical potentials given, as if from a reservoir, and the interface energy includes what that gained; had the two crystals been their only source, with pure elements left over, the same cells would give −0.74 J/m², or less if those elements reacted in turn"]}, "run_times": ["structure search with the learned potential PET-MAD, 5 runs (97 to 202 atoms): 606 to 1,182 s each on 16 vCPUs (AMD EPYC).", "r²SCAN relaxation in our DFT code, 2 runs (97 to 159 atoms): 205 to 458 s each on 16 vCPUs (Intel Xeon).", "r²SCAN single point in our DFT code (159 atoms): 476 s on 60 vCPUs (AMD EPYC).", "r²SCAN relaxation in our DFT code, 2 runs (187 to 202 atoms): 720 to 841 s each on 60 vCPUs (AMD EPYC).", "r²SCAN single point in our DFT code, 2 runs (187 to 202 atoms): 146 to 173 s each on 60 vCPUs (AMD EPYC).", "r²SCAN single point in our DFT code (97 atoms): 163 s on 16 vCPUs (AMD EPYC)."]}